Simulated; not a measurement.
{"formula": "C14H10CuN4O6S2", "space_group": "P-1", "property": "band gap", "method": {"name": "HSE06, without phonons or spin–orbit coupling", "program": "dft", "known_error": "In our tests on nine magnetic oxides of copper, HSE06's gap was always wider than the measured one, by 1.4 eV on average."}, "notes": ["Excitations within a partly filled d shell can absorb light far below this gap.", "Coordinates of k are in the reciprocal axes of the conventional cell.", "The remaining notes are on the crystal's structure and ground state.", "r²SCAN binds monovalent Cu in oxides too weakly against divalent Cu and the metal, by about 0.1 eV for each Cu atom in our test against measurement. So it makes Cu₂O unstable against CuO and Cu, though the real one is stable.", "r²SCAN+rVV10 can choose the wrong magnetic order, or give one to a crystal that really has none."], "structure": {"cell": {"a": 8.873, "b": 9.07, "c": 11.039, "alpha": 88.98, "beta": 70.5, "gamma": 78.76}, "sites": [["Cu", "2i", 0.0727, 0.2172, 0.0269], ["C", "2i", 0.1332, 0.0294, 0.2209], ["C", "2i", 0.1754, 0.8615, 0.3913], ["C", "2i", 0.1771, 0.6977, 0.0691], ["C", "2i", 0.2156, 0.5081, 0.2349], ["C", "2i", 0.2375, 0.9587, 0.2961], ["C", "2i", 0.2649, 0.7948, 0.469], ["C", "2i", 0.2721, 0.61, 0.1443], ["C", "2i", 0.3153, 0.4279, 0.2998], ["C", "2i", 0.3926, 0.9837, 0.2781], ["C", "2i", 0.4214, 0.8215, 0.4494], ["C", "2i", 0.4319, 0.6302, 0.1194], ["C", "2i", 0.4671, 0.453, 0.8184], ["C", "2i", 0.4843, 0.9147, 0.3532], ["C", "2i", 0.4742, 0.4449, 0.2735], ["O", "2i", 0.006, 0.001, 0.7491], ["O", "2i", 0.0349, 0.6757, 0.085], ["O", "2i", 0.0646, 0.6396, 0.8268], ["O", "2i", 0.1711, 0.0466, 0.8985], ["O", "2i", 0.1927, 0.1153, 0.1334], ["O", "2i", 0.2479, 0.7864, 0.9927], ["N", "2i", 0.0422, 0.6993, 0.5549], ["N", "2i", 0.1827, 0.7061, 0.5599], ["N", "2i", 0.2917, 0.3255, 0.9447], ["N", "2i", 0.3124, 0.4239, 0.8593], ["H", "2i", 0.1165, 0.6755, 0.7421], ["H", "2i", 0.0938, 0.4878, 0.2537], ["H", "2i", 0.1053, 0.0307, 0.8446], ["H", "2i", 0.1448, 0.555, 0.8415], ["H", "2i", 0.1951, 0.9489, 0.9364], ["H", "2i", 0.2653, 0.3496, 0.3698], ["H", "2i", 0.4437, 0.0573, 0.2037], ["H", "2i", 0.3936, 0.0654, 0.666], ["H", "2i", 0.446, 0.6181, 0.6795], ["H", "2i", 0.4914, 0.7689, 0.508], ["S", "2i", 0.0056, 0.1969, 0.5613], ["S", "2i", 0.4601, 0.2569, 0.9843]], "relaxed_in": "r²SCAN+rVV10", "starting_structure": "a measured one from the Crystallography Open Database"}, "values": {"band_gap_eV": 3.61, "gap_type": "indirect, but nearly direct", "valence_top_at": "zone-boundary point k = (0.5, 0.5, 0)", "conduction_bottom_at": "zone-boundary point k = (0.5, 0.5, 0.5)", "least_direct_gap_eV": 3.63, "least_direct_gap_at": "zone-boundary point k = (0.5, 0.5, 0.5)", "sizes_of_the_largest_moments_within_atomic_spheres_μB": {"Cu": 0.78}}, "ground_state": {"method": "r²SCAN+rVV10", "program": "dft", "energy_above_hull_meV_per_atom": 263, "band_gap_eV": 1.85, "magnetic_order": "antiferromagnetic"}, "notes_on_the_results": {"notes": ["The remaining notes are on the crystal's structure and ground state.", "Its volume ends 7% smaller than in the measured structure from which it began. The calculation leaves out thermal and zero-point expansion."]}, "run_times": {"this_property": ["HSE06 single point with band energies (74 atoms, 12 k-points, bands at 6 k-points, spin-polarised): 1.8 min on 32 vCPUs (AMD EPYC)."]}}